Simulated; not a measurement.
{"series": "Capture at the levels of v_O–H_i in α-Al₂O₃", "what_changes": "the charge", "about": "These values are gathered from the members' own records, and the series may have further members that aren't given here. A pair of members is compared in the methods that have both. The methods disagree on it if two put it in opposite orders, each by more than any stated margin, and it's otherwise too close to tell if one is within that margin. Signs are counted likewise. A percentage is null where the mean size is within the margin. Agreement between methods doesn't show that they're right.", "quantities": [{"quantity": "the level above the valence band, in eV", "methods_and_checks": ["DFT, in supercells of 120 to 224 sites, with the screened hybrid HSE06, r²SCAN with 1/ε∞ of exact exchange (DD-r²SCAN), the middle-range hybrid HISS and plain r²SCAN. Each has its own band edges and its own curves, along the line between the two charges' minima. A small v is a vacancy. HSE06's levels passed their lab check, missing 55 measured ones, mostly in Si, Ge and GaN, by 0.13 eV on average (10% of the gap), while HISS's and r²SCAN's failed it. HSE06's differences within a host missed by 0.14 eV, nearly their own mean size, its only three in oxides were about 0.4 eV too shallow, and no gate oxide or silicon nitride was checked."], "members": [{"member": "(+3/+2)", "note": "+2 is never the stable charge. Its own record has further notes.", "HSE06": 3.72, "DD-r²SCAN": 4.79, "HISS": 4.44, "r²SCAN": 2.85}, {"member": "(+1/0)", "note": "0 is never the stable charge.", "HSE06": 7.02, "DD-r²SCAN": 8.13, "HISS": 7.78, "r²SCAN": 6.19}, {"member": "(0/-1)", "note": "0 is never the stable charge. Its own record has further notes.", "HSE06": 6.93, "DD-r²SCAN": 8.26, "HISS": 7.76, "r²SCAN": 6.22}, {"member": "(-1/-2)", "note": "-2 is never the stable charge.", "HSE06": 7.78, "DD-r²SCAN": 8.91, "HISS": 8.56, "r²SCAN": 6.96}, {"member": "(-2/-3)", "note": "-2 is never the stable charge. Its own record has further notes.", "HSE06": 7.78, "DD-r²SCAN": 9.02, "HISS": 8.54, "r²SCAN": 7.11}], "agreement": {"margin": 0.03, "all methods": {"on_each_member's_sign": {"agree": 5, "disagree": 0}, "on_each_pair's_order": {"agree": 8}}, "DD-r²SCAN against HSE06": {"on_each_member's_sign": {"agree": 5, "disagree": 0}, "on_each_pair's_order": {"agree": 8}, "mean_difference": 1.18, "mean_absolute_difference_as_percent_of_the_mean_size": 17.7, "mean_absolute_difference_in_changes_between_members_as_percent_of_their_mean_size": 7.2}, "HISS against HSE06": {"on_each_member's_sign": {"agree": 5, "disagree": 0}, "on_each_pair's_order": {"agree": 8, "disagree": 0}, "mean_difference": 0.77, "mean_absolute_difference_as_percent_of_the_mean_size": 11.6, "mean_absolute_difference_in_changes_between_members_as_percent_of_their_mean_size": 2.7}, "r²SCAN against HSE06": {"on_each_member's_sign": {"agree": 5, "disagree": 0}, "on_each_pair's_order": {"agree": 8, "disagree": 0}, "mean_difference": -0.78, "mean_absolute_difference_as_percent_of_the_mean_size": 11.7, "mean_absolute_difference_in_changes_between_members_as_percent_of_their_mean_size": 5.8}}}, {"quantity": "the mean of the two charges' relaxation energies, in eV", "methods_and_checks": ["DFT, in supercells of 120 to 224 sites, with the screened hybrid HSE06, r²SCAN with 1/ε∞ of exact exchange (DD-r²SCAN), the middle-range hybrid HISS and plain r²SCAN. Each has its own band edges and its own curves, along the line between the two charges' minima. A small v is a vacancy. These missed their lab check: 20 in HSE06, mostly in GaN, were too large by 0.17 eV on average (53% of their mean), as an offset and not a factor, though changes within a host were good to 28%."], "members": [{"member": "(+3/+2)", "note": "+2 is never the stable charge. Its own record has further notes.", "HSE06": 1.7, "DD-r²SCAN": 1.76, "HISS": 1.79, "r²SCAN": 1.67}, {"member": "(+1/0)", "note": "0 is never the stable charge. HSE06's and r²SCAN's rest on an extended curve.", "HSE06": 1.84, "DD-r²SCAN": 1.98, "HISS": 1.98, "r²SCAN": 1.83}, {"member": "(0/-1)", "note": "0 is never the stable charge. Its own record has further notes.", "HSE06": 2.11, "DD-r²SCAN": 2.23, "HISS": 2.26, "r²SCAN": 2.06}, {"member": "(-1/-2)", "note": "-2 is never the stable charge. HSE06's, HISS's and r²SCAN's rest on an extended curve.", "HSE06": 1.73, "DD-r²SCAN": 1.89, "HISS": 1.91, "r²SCAN": 1.77}, {"member": "(-2/-3)", "note": "-2 is never the stable charge. Its own record has further notes.", "HSE06": 1.6, "DD-r²SCAN": 1.7, "HISS": 1.72, "r²SCAN": 1.58}], "agreement": {"margin": 0.03, "all methods": {"on_each_member's_sign": {"agree": 5, "disagree": 0}, "on_each_pair's_order": {"agree": 9, "disagree": 0}}, "DD-r²SCAN against HSE06": {"on_each_member's_sign": {"agree": 5, "disagree": 0}, "on_each_pair's_order": {"agree": 9, "disagree": 0}, "mean_difference": 0.116, "mean_absolute_difference_as_percent_of_the_mean_size": 6.5, "mean_absolute_difference_in_changes_between_members_as_percent_of_their_mean_size": 20.7}, "HISS against HSE06": {"on_each_member's_sign": {"agree": 5, "disagree": 0}, "on_each_pair's_order": {"agree": 9, "disagree": 0}, "mean_difference": 0.136, "mean_absolute_difference_as_percent_of_the_mean_size": 7.6, "mean_absolute_difference_in_changes_between_members_as_percent_of_their_mean_size": 18.1}, "r²SCAN against HSE06": {"on_each_member's_sign": {"agree": 5, "disagree": 0}, "on_each_pair's_order": {"agree": 9, "disagree": 0}, "mean_difference": -0.014, "mean_absolute_difference_as_percent_of_the_mean_size": 1.7, "mean_absolute_difference_in_changes_between_members_as_percent_of_their_mean_size": 17.2}}}, {"quantity": "the classical barrier to capturing an electron, in eV, where the level is in the gap and the curves give one under 2.5", "methods_and_checks": ["DFT, in supercells of 120 to 224 sites, with the screened hybrid HSE06, r²SCAN with 1/ε∞ of exact exchange (DD-r²SCAN), the middle-range hybrid HISS and plain r²SCAN. Each has its own band edges and its own curves, along the line between the two charges' minima. A small v is a vacancy. These missed their lab check: half of 16 in HSE06 were 0.12 to 2.3 eV where the measured activation energy is under 0.09, so a high one doesn't show that the real capture is slow."], "members": [{"member": "(+3/+2)", "note": "+2 is never the stable charge. Its own record has further notes. HSE06's and r²SCAN's rest on an extended curve."}, {"member": "(+1/0)", "note": "0 is never the stable charge. HSE06's, DD-r²SCAN's and r²SCAN's rest on an extended curve.", "HSE06": 0.06, "DD-r²SCAN": 0.02, "HISS": 0.0, "r²SCAN": 0.09}, {"member": "(0/-1)", "note": "0 is never the stable charge. Its own record has further notes.", "DD-r²SCAN": 0.0, "HISS": 0.02}, {"member": "(-1/-2)", "note": "-2 is never the stable charge. r²SCAN's rests on an extended curve.", "DD-r²SCAN": 0.07}, {"member": "(-2/-3)", "note": "-2 is never the stable charge. Its own record has further notes.", "DD-r²SCAN": 0.06}]}]}